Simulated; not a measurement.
{"formula": "Rb2K3IrO6", "space_group": "C2/m", "property": "magnetic ground state among collinear orders", "method": {"name": "r²SCAN", "program": "The DFT code, and the DFT code for spin–orbit coupling, in r²SCAN's locally collinear form", "known_error": "On insulators without a U in our tests, it told rightly whether a magnet has a net moment or is an antiferromagnet in 124 of 135, missed measured ordered moments by 0.4 μB on average, and gave an order to 9 of 22 that really have none. Its competing phases and elements may have used any of our builds. Put on one zero, their energies agreed within 0.13 meV per atom in nine of ten, but about one magnetic run in fifty ended in another state."}, "notes": ["The moments are spins alone, and a site's is that within a sphere whose radius is about 0.4 of its atom's shortest bond. That holds only a third to three quarters of a 4d or 5d ion's spin.", "A label such as O1 counts that element's sites, in the structure's order.", "The values with spin–orbit coupling rest on a further run, with no atom moved and the spins started along c. All the others leave it out.", "The magnetic orders were compared without spin–orbit coupling, which is strong on Ir, and can change which is lowest."], "caution": "Some of these results are doubtful; see the notes after them.", "structure": {"cell": {"a": 6.577, "b": 11.34, "c": 6.16, "beta": 111.33}, "sites": [["Rb", "4g", 0, 0.167, 0], ["K", "2c", 0, 0, 0.5], ["K", "4h", 0, 0.3394, 0.5], ["Ir", "2b", 0, 0.5, 0], ["O", "4i", 0.3254, 0, 0.1875], ["O", "8j", 0.1849, 0.3797, 0.1986]], "relaxed_in": "r²SCAN", "starting_structure": "a calculated one from the Alexandria database"}, "values": {"magnetic_order": "antiferromagnetic", "kind_of_order_is_decided_in_this_method": true, "net_moment_μB_per_formula_unit": 0.0, "site_moments_μB": {"Ir": [0.73, -0.73], "O1": [0.09, -0.09], "O2": [0.2, -0.2, 0.09, -0.09]}, "with_spin_orbit": {"sizes_of_spin_moments_μB": {"Ir": 0.65, "O": {"from": 0.08, "to": 0.18}}}, "without_it_on_the_same_k_points": {"sizes_of_spin_moments_μB": {"Ir": 0.74, "O": {"from": 0.09, "to": 0.2}}}, "list_of_orders_from_another_structure_or_filling": [{"order": "parallel spins", "energy_meV_per_magnetic_atom": 0}, {"order": "spins opposed in half of the Ir–Ir pairs at 6.19 Å, none at 6.55 Å and none at 6.59 Å", "energy_meV_per_magnetic_atom": 9.9}, {"order": "spins opposed in none of the Ir–Ir pairs at 6.19 Å, all at 6.55 Å and none at 6.59 Å", "energy_meV_per_magnetic_atom": 12.1}, {"order": "the ground state's order (spins opposed in none of the Ir–Ir pairs at 6.19 Å, half at 6.55 Å and all at 6.59 Å)", "energy_meV_per_magnetic_atom": 13.4}, {"order": "spins opposed in all of the Ir–Ir pairs at 6.19 Å, none at 6.55 Å and none at 6.59 Å", "energy_meV_per_magnetic_atom": 16.1}]}, "ground_state": {"method": "r²SCAN", "program": "The DFT code, and the DFT code for spin–orbit coupling, in r²SCAN's locally collinear form", "energy_above_hull_meV_per_atom": 13}, "notes_on_the_results": {"notes": ["By their coarse meshes of k-points, the list's energies can be several meV off.", "The runs in the list of orders had another structure, spin state or filling of the orbitals than the ground state, so their energies don't measure the coupling of its spins.", "Spins are parallel out to 6.16 Å, and opposed in half of the Ir–Ir pairs at 6.55 Å and in all at 6.58 Å. The spins form alternating (110) layers, 5.4 Å apart. With its spins parallel, the net moment is 2.00 μB per formula unit, which counts the spin outside the spheres too.", "This is the lowest state found from eight collinear starts. The list's distances and energies, per Ir, are from rougher runs with fewer k-points, on the structure to which parallel spins first relaxed. With the two compared states relaxed and with the full k-points, this state lies 5.9 meV per Ir below parallel spins. The list leaves out further states, from +19.7 up.", "Parallel spins gain 5.7 meV per Ir by a distortion that changes the crystal's symmetry, to which an opposed order led, and the comparison allows for that.", "In its magnetic order, a distortion strains the crystal by up to 0.3% and shifts atoms by up to 0.05 Å, which is averaged out in the structure that is given. Before that averaging, Ir has 6 O (2 at 1.90, 2 at 1.92 and 2 at 1.96 Å).", "Without a U, the gap in r²SCAN of a compound with moments on an open d shell can be several times too narrow.", "The two runs' gaps are 0.26 eV with the coupling and 0.21 eV without it. The gap with the coupling is given as it stands, so its difference from the ground state's own gap includes the change of PAW data. The spins' common axis was held where it started, and another may be lower in energy.", "With spin–orbit coupling, Ir's spin density can point many ways within each atom, and r²SCAN has no unique form for that. The run with it takes the locally collinear form, which follows the spin's direction at each point. The gap and Ir's spin can depend strongly on that choice, and on the code. The projected form, which is the DFT code's default and takes only the spin along one axis, tends to give narrower gaps, and the multicollinear form wider ones. None is known to be the most accurate.", "The integral of the spin density's size, whatever its direction, is 1.94 μB per formula unit with the coupling and 2.07 without it."]}}